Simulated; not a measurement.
{"formula": "Cs2NpBr2Cl4", "space_group": "I4/mmm", "property": "relaxed structure and formation energy", "method": {"name": "r²SCAN+rVV10", "program": "dft", "known_error": "On compounds of Pa to Cm in our tests, with or without rVV10, it missed over 50 measured formation enthalpies by 0.07 to 0.08 eV per atom and 147 volumes by 2.2% on average."}, "notes": ["A learned potential took the relaxation's first steps, and DFT finished it. No distortion of lower symmetry was looked for, except any that an order of spins or orbitals brings, so the crystal may be unstable against one.", "The values with spin–orbit coupling rest on a further run, with no atom moved and the spins started along c. All the others leave it out. With Pa to Cm we haven't tested the coupling's effect on the formation energy against measurement, and it can differ much between functionals and between programs.", "The hull is built from a list of measured and predicted phases of these elements, in the same method. Most of those were relaxed by a learned potential and then loosely by DFT, which in a few left the potential's cell as it was.", "In our tests the cohesive energies of Th to Cm missed by up to 1 eV per atom.", "The formation energy is relative to bcc Cs, α-Np, solid Br₂ and Cl₂ molecules.", "Our list of phases has no other structure of this formula, so none was compared.", "A partly filled 5f shell has several states in r²SCAN, and a calculation can end in one that is up to 0.1 eV per atom above the lowest, with another gap and another ranking of the magnetic orders.", "The moments on neptunium are the spins alone, without the orbital moment, which opposes the spin and is usually as large or larger. The real moments on neptunium, and their order, may be quite different, or they may vanish.", "Neptunium has no stable isotope, so this crystal is radioactive.", "With spin–orbit coupling a gap in r²SCAN+rVV10 is usually too narrow, so it needn't be nearer the real one than the gap without.", "r²SCAN+rVV10 can choose the wrong magnetic order, or give one to a crystal that really has none."], "caution": "Some of these results are doubtful; see the notes after them.", "structure": {"cell": {"a": 7.565, "c": 10.606}, "sites": [["Cs", "4d", 0, 0.5, 0.25], ["Np", "2a", 0, 0, 0], ["Br", "4e", 0, 0, 0.2603], ["Cl", "8h", 0.243, 0.243, 0]], "relaxed_in": "r²SCAN+rVV10", "before_relaxation": {"source": "a calculated one from the Alexandria database", "space_group": "I4/mmm", "cell": {"a": 7.878, "c": 11.103}, "sites": [["Cs", "4d", 0, 0.5, 0.25], ["Np", "2a", 0, 0, 0], ["Br", "4e", 0, 0, 0.251], ["Cl", "8h", 0.234, 0.234, 0]]}}, "values": {"formation_energy_eV_per_atom": -2.24, "energy_above_hull_meV_per_atom": 6, "cohesive_energy_eV_per_atom": 3.87, "band_gap_eV": 1.72, "gap_is_direct": true, "least_direct_gap_eV": 1.72, "density_g_per_cm3": 4.4, "volume_Å3_per_atom": 33.72, "magnetic_order": "ferromagnetic", "kind_of_order_is_decided_in_this_method": false, "net_moment_μB_per_formula_unit": 3.0, "formation_energy_with_spin_orbit_eV_per_atom": -2.237, "band_gap_with_spin_orbit_eV": 1.61, "dimensions_of_bonding": 3, "is_polar": false, "nearest_neighbours_Å": {"Np–Cl": 2.6, "Np–Br": 2.76, "Cs–Cl": 3.77}, "neighbours": {"Cs": "8 Cl at 3.77 Å and 4 Br at 3.78 Å [CsCl₈Br₄ cuboctahedron]", "Np": "4 Cl at 2.60 Å and 2 Br at 2.76 Å [NpCl₄Br₂ octahedron]", "Br": "1 Np at 2.76 Å and 4 Cs at 3.78 Å", "Cl": "1 Np at 2.60 Å and 4 Cs at 3.77 Å"}, "lowest_mixture_of_other_formulas": [{"formula": "Cs2NpCl6", "space_group": "P-3m1", "share_of_atoms": 0.667, "formation_energy_eV_per_atom": -2.399, "structure_is_by_analogy": true}, {"formula": "Cs2NpBr6", "space_group": "Fm-3m", "share_of_atoms": 0.333, "formation_energy_eV_per_atom": -1.94, "structure_is_from": "the Materials Project"}], "energy_above_that_mixture_meV_per_atom": 6}, "notes_on_the_results": {"notes": ["Another state ties with parallel spins, which are shown by convention.", "The magnetic order is undecided, since the lowest states are too close to rank with confidence.", "The band gap is direct, at the zone-boundary point k = (0.5, 0, 0.5). Both edges of the gap belong to the majority spin. r²SCAN puts the filled 5f levels of neptunium too high and the empty ones too low, so the real gap may be much wider than r²SCAN's, as it was by 1.5 to 2 eV in our tests of three dioxides. Here k is in the reciprocal axes of the conventional cell."]}, "run_times": {"relaxation_and_ground_state": ["The learned potential PET-OMat, first guess at the structure, which DFT may not use (9 atoms): 13 s on 4 vCPUs (AMD EPYC).", "r²SCAN+rVV10 single point, 8 runs: from 20 s (9 atoms, 3×3×3 k-mesh, light settings) to 81 s (9 atoms, 5×5×5 k-mesh, spin-polarised) on 4 vCPUs (Intel Xeon), summing to 6.0 min.", "r²SCAN+rVV10 single point, 3 runs (spin-polarised): from 54 s (18 atoms, 72 k-points) to 1.8 min (36 atoms, 36 k-points) on 16 vCPUs (Intel Xeon), summing to 3.9 min.", "r²SCAN+rVV10 relaxation, 3 runs (spin-polarised): from 49 s (18 atoms, 32 k-points, 2 steps) to 1.7 min (36 atoms, 9 k-points, 2 steps) on 16 vCPUs, summing to 3.4 min.", "r²SCAN+rVV10 single point with band energies, 3 runs (9 atoms, 5×5×5 k-mesh, spin-polarised): from 19 s (bands at 17 k-points) to 38 s (bands at 38 k-points) on 16 vCPUs (Intel Xeon), summing to 79 s.", "r²SCAN+rVV10 single point with band energies (9 atoms, 3×3×3 k-mesh, bands at 11 k-points, spin-polarised): 35 s on 4 vCPUs (Intel Xeon).", "r²SCAN+rVV10+SOC single point with band energies, 2 runs (9 atoms, 3×3×3 k-mesh): 60 s (bands at 11 k-points) and 1.9 min (with a search for the band edges over many further k-points) on 16 vCPUs (Intel Xeon).", "Together these used 3.5 vCPU-hours."]}}